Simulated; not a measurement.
{"formula": "TlCoUS3", "space_group": "Cmcm", "property": "electric field gradients and quadrupole couplings", "method": {"name": "r²SCAN", "program": "dft", "known_error": "In our tests on 74 crystals, none a known magnet or with a U, 83 quadrupole couplings lay typically 10% from the measured ones, but small ones can be far off, and in four salts with nearly degenerate d orbitals Fe's Mössbauer splittings were mostly 1.6 to 3 times too large."}, "notes": ["The gradients are for atoms at rest. Vzz is the tensor's principal value of largest size. A coupling is the size of eQVzz/h, for the isotope's tabulated quadrupole moment Q (Stone, IAEA, INDC(NDS)-0833, 2021). A site's number counts its element's sites in the structure's order.", "Spin–orbit coupling is left out, which can move the gradients at and beside Tl and U. In our tests it moved some heavy elements' by next to nothing, and Bi's in Bi₂Se₃ by over half.", "We haven't compared a gradient at Tl with measurement, so the known error doesn't cover it.", "The gradients are those of the magnetic state, whose order, uneven filling of the orbitals or slight distortion can give a site a gradient or an asymmetry that the structure's symmetry forbids. Where it makes a site's atoms differ, the largest is given. An NQR line leaves out the hyperfine field of that order, which would split it.", "The remaining notes are on the crystal's structure and ground state.", "A partly filled 5f shell has several states in r²SCAN, and a calculation can end in one that is up to 0.1 eV per atom above the lowest, with another gap and another ranking of the magnetic orders.", "The ground state's moments on uranium are the spins alone, without the orbital moments that spin–orbit coupling brings. The real moments on uranium, and their order, may be quite different, or they may vanish.", "r²SCAN puts the filled 5f levels of uranium too high and the empty ones too low, which can close a gap, and then makes its magnetic order unreliable.", "Without a U, r²SCAN can turn an insulating sulfide or selenide with moments into a metal, as r²SCAN did GaV₄S₈ in our tests, though most such metals had no gap in HSE06 either.", "r²SCAN can give a metal moments that are too large, or that the real one lacks, and can choose the wrong order."], "caution": "Some of these results are doubtful; see the notes after them.", "values": {"sites": {"Tl": {"Vzz_1e21_V_per_m2": -3.44, "asymmetry": 0.95}, "Co": {"Vzz_1e21_V_per_m2": 4.35, "asymmetry": 0.04, "Vzz_axis": "along a", "isotope": "59Co", "quadrupole_coupling_size_MHz": 44.2, "highest_NQR_line_MHz": 9.47}, "U": {"Vzz_1e21_V_per_m2": null}, "S1": {"Vzz_1e21_V_per_m2": -3.85, "asymmetry": 0.97, "isotope": "33S", "quadrupole_coupling_size_MHz": 6.46, "highest_NQR_line_MHz": 3.7}, "S2": {"Vzz_1e21_V_per_m2": 4.05, "asymmetry": 0.32, "isotope": "33S", "quadrupole_coupling_size_MHz": 6.79, "highest_NQR_line_MHz": 3.45}}}, "structure": {"cell": {"a": 3.913, "b": 14.18, "c": 10.363}, "sites": [["Tl", "4c", 0, 0.2612, 0.25], ["Co", "4c", 0, 0.5428, 0.25], ["U", "4a", 0, 0, 0], ["S", "4c", 0, 0.9448, 0.25], ["S", "8f", 0, 0.3748, 0.5626]], "relaxed_in": "r²SCAN", "starting_structure": "a calculated one from the Open Quantum Materials Database"}, "ground_state": {"method": "r²SCAN", "program": "dft", "energy_above_hull_meV_per_atom": 0, "magnetic_order": "ferrimagnetic", "kind_of_order_is_decided_in_this_method": false}, "notes_on_the_results": {"notes": ["In 10²¹ V/m², Vzz comes out as +12.4 (asymmetry 0.28) at U. That isn't given as a value, since the f shell may be partly filled, and this calculation can't be relied on for which of its orbitals are filled.", "By Löwdin's projections, Co's d orbitals hold 7.67 electrons, and dxy + dx²−y² − (dxz + dyz)/2 − dz² is +0.09, with z along the axis of Vzz. These counts move charge from anions to cations, so they compare only between sites with like neighbours, and to about 0.03 electron. A positive imbalance makes Vzz more positive, but uneven p orbitals, which aren't counted, often outweigh it.", "At Tl, S1 and S2, a coarser mesh of k-points may change the gradient by up to a quarter, or by 0.04 × 10²¹ V/m² where it is small.", "Where the asymmetry is near 1, Vzz's sign and axis say little.", "The remaining notes are on the crystal's structure and ground state.", "Against the structure on which the magnetic orders were first compared, the lowest one's relaxation shifts atoms by up to 0.06 Å.", "Spin–orbit coupling takes the ground state's density of states at the Fermi level from 0.26 to 0.54 per eV per atom. So large a change may come from a sharp peak, and is then unreliable."]}, "run_times": {"this_property": ["r²SCAN single point with electric field gradients, 2 runs (12 atoms, spin-polarised): 78 s (320 k-points) and 93 s (648 k-points) on 16 vCPUs (Intel Xeon).", "r²SCAN single point (12 atoms, 144 k-points, spin-polarised): 44 s on 16 vCPUs (Intel Xeon).", "Together these used 57 vCPU-minutes."]}}